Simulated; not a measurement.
{"formula": "BaSr3Ir", "space_group": "Cmcm", "property": "optical response and colour of a metal", "method": {"name": "r²SCAN+rVV10", "program": "dft", "known_error": "In our tests on 21 metals, its reflectance near 633 nm missed the measured one by 4 percentage points in the median, but by 19 to 28 in copper, TiN and AuAl₂, and in an earlier test by 38 in VN."}, "notes": ["The spectrum is that of independent particles, without local fields or spin–orbit coupling. The free electrons' damping isn't calculated, but taken as 0.1 eV. The transitions between bands are smeared by 0.1 eV, and their lifetimes, which would smooth peaks and dips, are left out.", "A reflectance is a flat surface's at normal incidence, and the colour is that of its mirror reflection in daylight. They and ε are means over polarisations. The film is free-standing and has that mean ε, and the sunlight is AM1.5G. The sphere is far smaller than the wavelength, and a value for a range is a mean over photon energy. The dip is the lowest clear local minimum from 390 to 750 nm, and its place is only rough.", "Local fields would change ε most for light polarised perpendicular to its chains.", "The lowest plasmon is taken as the first energy at which ε₁ rises through zero with an ε₂ under 2, or under 5 if that zero is sharp. The strongest peak of energy loss can lie far higher."], "caution": "The crystal's structure or ground state is in some doubt; see the notes after the results.", "values": {"unscreened_plasma_energy_of_free_electrons_eV": 2.42, "least_unscreened_plasma_energy_over_polarisations_eV": 2.1, "polarisation_of_plasmon_and_onset": "along a", "lowest_plasmon_eV": 5.23, "interband_onset_eV": null, "reflectance_percent": {"450 nm": 45, "550 nm": 47, "633 nm": 47, "650 nm": 47}, "permittivity_at_633_nm": {"ε1": -1.9, "ε2": 9.2}, "dip_in_reflectance": {"wavelength_nm": 390, "reflectance_percent": 34}, "interband_ε2": {"0.5 eV": 31, "0.75 eV": 28, "1 eV": 22, "1.25 eV": 19, "1.5 eV": 12, "2 eV": 9.1, "3 eV": 4.5, "5 eV": 2.4}, "plasmonic_quality_−ε1/ε2_at_633_nm": 0.21, "colour_CIELAB": {"L*": 74, "a*": -3, "b*": 3, "C*": 4}, "sunlight_absorbed_by_an_opaque_piece_percent": 49, "daylight_through_a_10_nm_film_percent": 44, "width_of_hyperbolic_range_eV": 0.0, "absorption_of_a_small_sphere_in_water_um2_per_um3": {"400 to 700 nm": 37, "700 to 1350 nm": 9.8}, "mean_interband_ε2_from_800_to_2500_nm": 22}, "structure": {"cell": {"a": 9.403, "b": 10.605, "c": 9.147}, "sites": [["Ba", "4c", 0, 0.2277, 0.25], ["Sr", "4c", 0, 0.7693, 0.25], ["Sr", "8e", 0.297, 0, 0], ["Ir", "4c", 0, 0.495, 0.25]], "relaxed_in": "r²SCAN+rVV10", "starting_structure": "a calculated one from the Alexandria database"}, "ground_state": {"method": "r²SCAN+rVV10", "program": "dft", "energy_above_hull_meV_per_atom": 26, "magnetic_order": "none"}, "notes_on_the_results": {"notes": ["The free electrons' plasma energy is 2.42 eV (2.7 along a, 2.1 along b and 2.4 along c). The plasmon is given for light polarised along a, where the crystal conducts best. That polarisation's ε₁ first rises through zero at 0.96 eV, but with an ε₂ of 23 that is too damped to count as a plasmon. The lowest zero that is sharp, or has little loss, is the plasmon at 5.23 eV. By axis, the lowest plasmons are: 5.23 eV (a zero at 0.96 eV is too damped) along a, 6.39 eV (a zero at 0.31 eV is too damped) along b and 5.44 eV (a zero at 0.56 eV is too damped) along c.", "Up to 8 eV, the mean ε₂ of the transitions between bands has a local peak of 2.3 at 6.8 eV. For light polarised along a, the ε₂ of the transitions between bands is already over 1 at 0.3 eV, the lowest energy that is looked at, so no onset is given. A clear window, in which it stays under 1 just above the plasmon, is looked for only where the plasmon lies under 5 eV.", "At 633 nm, by axis, ε is −4.3 + 8.9i along a, 0.81 + 9.9i along b and −2.3 + 8.9i along c. Depending on the polarisation, it reflects 53% along a, 40% along b and 47% along c, a contrast of 12 points by the unrounded values.", "Between 0.5 and 5 eV, a small sphere of it in water absorbs with its most prominent peak at 4.37 eV, where its cross-section for each volume is 94 μm² per μm³ and ε is −2.0 + 3.2i for the polarisation that absorbs most. The sphere's plasmon needs ε₁ near −3.5 and a small ε₂.", "From 5.24 eV to 6.38 eV, ε₁ is negative for one polarisation and positive for another, and that is the widest of several such stretches. But to count as hyperbolic it has to be larger in size than ε₂ in both, and no such range is 0.05 eV wide. Within that stretch it comes nearest at 5.86 eV, where ε is 0.51 + 1.6i along a, −0.64 + 1.5i along b and 0.68 + 1.5i along c.", "The remaining notes are on the crystal's structure and ground state.", "Another structure of this formula, one from OQMD in space group P2_1, lies 10 meV per atom below the crystal."]}, "run_times": {"this_property": ["r²SCAN+rVV10 single point with independent-particle optics (10 atoms, 128 k-points, 64-point k-mesh for the optics, 226 bands, k·p interpolation between the k-points): 2.2 min on 4 vCPUs (Intel Xeon)."]}}